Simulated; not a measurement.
{"formula": "Co3RhIr2", "space_group": "P2_1/m", "property": "magnetic ground state among collinear orders", "method": {"name": "r²SCAN", "program": "dft", "known_error": "On metals of V to Ni other than oxides and halides in our tests, it told rightly whether a magnet has a net moment or is an antiferromagnet in 82 of 96, made strong magnets' net moments 14% too large on average, and gave moments to 13 of 22 that have no magnetic order. Its competing phases and elements may have used any of our builds. Put on one zero, their energies agreed within 0.13 meV per atom in nine of ten, but about one magnetic run in fifty ended in another state."}, "notes": ["The moments are spins alone, and a site's is that within a sphere whose radius is about 0.4 of its atom's shortest bond.", "A label such as Co1 counts that element's sites, in the structure's order.", "The values with spin–orbit coupling rest on a further run, with no atom moved and the spins started along c. All the others leave it out.", "Moments that are too large can reverse the polarisation's sign, as they do in iron.", "r²SCAN puts the magnetic metals Cr, Fe and Co too low in energy beside many of their compounds, so one that has been made can seem unstable, most of all where that element is among its competing phases.", "In our tests r²SCAN made most magnetic metals' net moments too large, a few by over half. A weak moment can be several times too large, and even a large one may not be real."], "caution": "Some of these results are doubtful; see the notes after them.", "values": {"magnetic_order": "ferromagnetic", "kind_of_order_is_decided_in_this_method": false, "net_moment_μB_per_formula_unit": 8.02, "magnetisation_T": 1.21, "site_moments_μB": {"Co1": 2.16, "Co2": 2.18, "Co3": 2.18, "Rh": 0.67, "Ir1": 0.58, "Ir2": 0.63}, "spin_polarisation_at_fermi_level_percent": -59, "with_spin_orbit": {"sizes_of_spin_moments_μB": {"Co": 2.15, "Rh": 0.65, "Ir": 0.55}, "net_spin_moment_μB_per_formula_unit": 7.83}, "without_it_on_the_same_k_points": {"sizes_of_spin_moments_μB": {"Co": 2.17, "Rh": 0.65, "Ir": 0.59}, "net_spin_moment_μB_per_formula_unit": 7.94}, "list_of_orders": [{"order": "parallel spins", "energy_meV_per_magnetic_atom": 0}, {"order": "spins opposed in none of the Co1–Co3 pairs at 2.65 Å, none of the Co2–Co2 pairs at 2.66 Å, none of the Co1–Co2 pairs at 4.17 Å and all of the Co3–Co3 pairs at 4.50 Å", "energy_meV_per_magnetic_atom": 2.2}, {"order": "spins opposed in none of the Co1–Co3 pairs at 2.65 Å, none of the Co2–Co2 pairs at 2.66 Å, half of the Co1–Co2 pairs at 4.17 Å and half of the Co3–Co3 pairs at 4.50 Å", "energy_meV_per_magnetic_atom": 39}, {"order": "spins opposed in all of the Co1–Co3 pairs at 2.65 Å, 1/3 of the Co2–Co2 pairs at 2.66 Å, none of the Co1–Co2 pairs at 4.17 Å and all of the Co3–Co3 pairs at 4.50 Å", "energy_meV_per_magnetic_atom": 120}]}, "structure": {"cell": {"a": 4.604, "b": 2.656, "c": 12.687, "beta": 96.91}, "sites": [["Co", "2e", 0.1384, 0.25, 0.1688], ["Co", "2e", 0.2514, 0.25, 0.4996], ["Co", "2e", 0.3589, 0.25, 0.8321], ["Rh", "2e", 0.5289, 0.25, 0.3339], ["Ir", "2e", 0.7502, 0.25, 0.9993], ["Ir", "2e", 0.9723, 0.25, 0.666]], "relaxed_in": "r²SCAN", "starting_structure": "a calculated one from the Alexandria database"}, "ground_state": {"method": "r²SCAN", "program": "dft", "energy_above_hull_meV_per_atom": 50}, "notes_on_the_results": {"notes": ["By their coarse meshes of k-points, the list's energies can be several meV off.", "The polarisation is averaged over about 0.1 eV, and is negative since it favours the minority spin.", "The magnetic order is undecided, since the lowest states are too close to rank with confidence. One of them has opposed spins and no net moment, and the values are for another.", "This is the lowest state found from 39 collinear starts. The list's distances and energies, per Co, are from rougher runs with fewer k-points, on the structure relaxed from parallel spins. With the two compared states relaxed and with the full k-points, the best other state lies 1.0 meV per Co higher. The list leaves out further states, from +59 up."]}}